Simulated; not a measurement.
{"formula": "Cs3PbF6", "space_group": "P2_1/c", "property": "Bader charges", "method": {"name": "r²SCAN, with Bader's analysis of the density", "program": "our DFT code", "known_error": "In our tests on over 100 crystals, our DFT code's and VASP's mean charges of an element differed by 0.01 e in the median, and by about 0.3 e at most, in perchlorates, where our DFT code's match a calculation with all the electrons."}, "notes": ["A Bader charge is not an oxidation state: in a salt it's usually smaller, and in an alloy it also counts how the atoms share the space.", "Our own script averages the atoms' charges, and gives any maximum of the density on a bond between two like atoms of a non-metal or metalloid to those atoms.", "The values leave out spin–orbit coupling.", "The remaining notes are on the crystal's structure and ground state.", "r²SCAN can choose the wrong magnetic order, or give one to a crystal that really has none."], "caution": "The crystal's structure or ground state is in some doubt; see the notes after the results.", "structure": {"cell": {"a": 6.926, "b": 7.177, "c": 12.028, "beta": 125.15}, "sites": [["Cs", "2a", 0, 0, 0], ["Cs", "4e", 0.2337, 0.0456, 0.7485], ["Pb", "2d", 0.5, 0, 0.5], ["F", "4e", 0.1965, 0.1774, 0.457], ["F", "4e", 0.2654, 0.7465, 0.4362], ["F", "4e", 0.3839, 0.0484, 0.2849]], "relaxed_in": "r²SCAN", "starting_structure": "a calculated one from the Alexandria database"}, "values": {"mean_charges_e": {"Cs": 0.92, "Pb": 1.95, "F": -0.79}, "mean_basin_volumes_Å3": {"Cs": 37.3, "Pb": 17.3, "F": 18.6}}, "ground_state": {"method": "r²SCAN", "program": "our DFT code", "energy_above_hull_meV_per_atom": 41, "magnetic_order": "antiferromagnetic", "kind_of_order_is_decided_in_this_method": false}, "notes_on_the_results": {"notes": ["The remaining notes are on the crystal's structure and ground state.", "The magnetic order is undecided, since the lowest states are too close to rank with confidence.", "The gap depends on the order: in r²SCAN and on the same k-points, another state, with a net moment of 1.0 μB per formula unit, has a gap that is 0.25 eV narrower.", "The ground state's band edges weren't searched for again with spin–orbit coupling, so its gap with that may be too wide.", "Where a spin is spread over several atoms, as here, the gap in r²SCAN was typically about half of HSE06's in our tests.", "By the formula's charges, its Pb has a partly filled s shell, so in the real crystal those ions may split into two valences, and have no moments. In our tests the lowest forms of BaBiO₃, SrBiO₃ and BiO₂ had two Bi sites and no moments."]}, "run_times": {"this_property": ["Our DFT code, r²SCAN single point with Bader charges (40 atoms, 48 k-points, spin-polarised): 1.7 min on 16 vCPUs (Intel Xeon)."]}}